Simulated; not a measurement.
{"formula": "K3Pu2SbTe6", "space_group": "C2/m", "property": "orbital make-up of the electronic states", "method": {"name": "r²SCAN+rVV10, with Löwdin's projections of the states", "program": "our DFT code", "known_error": "In our tests on 61 crystals, our DFT code and VASP agreed within 0.05 eV on a centre and 1 point on a share nine times in ten, but another choice of orbitals often changes a share by 10 to 60% of itself, and typically moves a centre by 0.1 eV, or by 0.3 for an early metal's d and 0.7 for a metal's p."}, "notes": ["Our DFT code projects the states on free atoms' orbitals, made orthogonal by Löwdin's method, and our own script averages over energy, so counts and shares are approximate.", "A shell's centre is the mean energy of the middle 80% of its filled states, over all its element's atoms, and its marks are the means around their 10% and 90% points. Its count includes its share of the bonds, so a formally empty shell has one too.", "Energies are from the valence-band top, and states are counted down to −12 eV, or −17 for K 3p, Pu 6d, Sb 5s, Sb 5p, Te 5s and Te 5p. A shell may have gaps between its marks, so its centre is a mean and needn't be a level. Weight in a distant band can pull a mark far out, and the centre too.", "In reality the 5f states of Pu are much changed by spin–orbit coupling and by correlation, which are left out, so their figures are only a rough guide.", "The shares of the highest filled and the lowest empty state are means over any states that are degenerate with them. Those within 0.3 eV can differ, since a flatter band nearby can outweigh that state.", "The rest of the states lies in shells that aren't named, such as most elements' outer s, or in no orbital, as between the atoms. Most metals' empty p shells aren't projected on, so their neighbours' counts and shares take in part of that weight.", "The d shell of Pu is wide enough to take in part of the neighbours' states, so its weight in the filled states can be too high.", "These states are calculated without spin–orbit coupling, which would split Sb 5p and Te 5p.", "The remaining notes are on the crystal's structure and ground state.", "A partly filled 5f shell has several states in r²SCAN, and a calculation can end in one that is up to 0.1 eV per atom above the lowest, with another gap and another ranking of the magnetic orders.", "With moments on an open 5f shell, the gap in r²SCAN+rVV10 was typically one to two thirds of HSE06's in our tests, both without spin–orbit coupling, which may narrow them.", "r²SCAN+rVV10 can choose the wrong magnetic order, or give one to a crystal that really has none."], "caution": "The crystal's structure or ground state is in some doubt; see the notes after the results.", "values": {"filled_shells": {"K 3p": {"electrons_per_atom": 6.0, "centre_eV": -14.01, "lower_mark_eV": -14.1, "upper_mark_eV": -14.0}, "Pu 6d": {"electrons_per_atom": 2.1, "centre_eV": null, "lower_mark_eV": null, "upper_mark_eV": -1.1}, "Pu 5f": {"electrons_per_atom": 5.3, "centre_eV": -0.66, "lower_mark_eV": -1.6, "upper_mark_eV": -0.1}, "Sb 5s": {"electrons_per_atom": 2.0, "centre_eV": -8.41, "lower_mark_eV": -11.5, "upper_mark_eV": -1.0}, "Sb 5p": {"electrons_per_atom": 2.5, "centre_eV": null, "lower_mark_eV": null, "upper_mark_eV": -2.3}, "Te 5s": {"electrons_per_atom": 1.7, "centre_eV": -10.36, "lower_mark_eV": -11.1, "upper_mark_eV": -8.9}, "Te 5p": {"electrons_per_atom": 4.6, "centre_eV": -1.83, "lower_mark_eV": -3.4, "upper_mark_eV": -0.8}}, "shares_within_0.3_eV_of_the_valence_band_top_percent": {"Pu 5f": 80, "Te 5p": 16, "Pu 6d": 1, "Sb 5s": 1, "the rest": 1}, "shares_within_0.3_eV_of_the_conduction_band_bottom_percent": {"Pu 5f": 88, "Te 5p": 8, "Pu 6d": 2, "Sb 5p": 1, "the rest": 1}, "shares_of_the_highest_filled_state_percent": {"Te 5p": 57, "Pu 5f": 33, "Sb 5s": 4, "Pu 6d": 3, "the rest": 2}, "shares_of_the_lowest_empty_state_percent": {"Pu 5f": 94, "Pu 6d": 2, "Te 5p": 2, "Sb 5p": 2, "the rest": 1}}, "structure": {"cell": {"a": 7.937, "b": 13.633, "c": 8.452, "beta": 108.15}, "sites": [["K", "2a", 0, 0, 0], ["K", "4g", 0, 0.3327, 0], ["Pu", "4h", 0, 0.1667, 0.5], ["Sb", "2d", 0, 0.5, 0.5], ["Te", "4i", 0.2438, 0, 0.7109], ["Te", "8j", 0.2338, 0.3361, 0.7122]], "relaxed_in": "r²SCAN+rVV10", "starting_structure": "a calculated one from the Alexandria database"}, "ground_state": {"method": "r²SCAN+rVV10", "program": "our DFT code", "energy_above_hull_meV_per_atom": 4, "magnetic_order": "antiferromagnetic"}, "notes_on_the_results": {"notes": ["Part of Pu 6d lies far down, among the s bands, which pull its lower mark down to −10.4 eV, and can pull its centre too, which comes out at −3.41 eV, so neither is given as a value.", "Part of Sb 5p lies far down, among the s bands, which pull its lower mark down to −8.4 eV, and can pull its centre too, which comes out at −3.71 eV, so neither is given as a value.", "The highest energy at which K 3p holds most of the states is −13.96 eV, and the next band begins 2.25 eV above that.", "The remaining notes are on the crystal's structure and ground state.", "The ground state's moments on plutonium are the spins alone, without the orbital moments that spin–orbit coupling brings. The real moments on plutonium, and their order, may be quite different, or they may vanish.", "The ground state's band edges weren't searched for again with spin–orbit coupling, so its gap with that may be too wide."]}, "run_times": {"this_property": ["Our DFT code, r²SCAN+rVV10 single point with density of states, with its SCF unconverged (24 atoms, 48 k-points, 245-point k-mesh for the density of states, spin-polarised): 9.5 min on 16 vCPUs (Intel Xeon).", "Our DFT code, r²SCAN+rVV10 single point with density of states (24 atoms, 48 k-points, 245-point k-mesh for the density of states, spin-polarised): 16 min on 32 vCPUs (Intel Xeon).", "Together these used 11 vCPU-hours."]}}